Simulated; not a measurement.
{"formula": "Ti7Nb3Ga3Sb3", "space_group": "P-62m", "property": "magnetic ground state among collinear orders", "method": {"name": "r²SCAN", "program": "dft", "known_error": "On metals with no moment on V to Ni or in an f shell in our tests, it told rightly whether a magnet has a net moment or is an antiferromagnet in 4 of 7, gave moments to 7 of 18 that have no magnetic order, and made weak magnets' moments several times too large. Its competing phases and elements may have used any of our builds. Put on one zero, their energies agreed within 0.13 meV per atom in nine of ten, but about one magnetic run in fifty ended in another state."}, "notes": ["The moments are spins alone, and a site's is that within a sphere whose radius is about 0.4 of its atom's shortest bond.", "A label such as Ti1 counts that element's sites, in the structure's order.", "The values with spin–orbit coupling rest on a further run, with no atom moved and the spins started along c. All the others leave it out.", "r²SCAN can give a metal moments that are too large, or that the real one lacks, and can choose the wrong order."], "caution": "Some of these results are doubtful; see the notes after them.", "structure": {"cell": {"a": 7.847, "c": 5.287}, "sites": [["Ti", "3f", 0.217, 0, 0], ["Ti", "4h", "1/3", "2/3", 0.2619], ["Nb", "3g", 0.7451, 0, 0.5], ["Ga", "3g", 0.3873, 0, 0.5], ["Sb", "3f", 0.5937, 0, 0]], "relaxed_in": "r²SCAN", "starting_structure": "a calculated one, made by putting other elements into a structure from the Materials Project or the Crystallography Open Database and relaxing it with the learned potential PET-OMat"}, "values": {"magnetic_order": "antiferromagnetic", "kind_of_order_is_decided_in_this_method": false, "net_moment_μB_per_formula_unit": 0.0, "site_moments_μB": {"Ti1": [0.43, -0.43]}, "with_spin_orbit": {"sizes_of_spin_moments_μB": {"Ti": {"from": 0.03, "to": 0.44}}}, "without_it_on_the_same_k_points": {"sizes_of_spin_moments_μB": {"Ti": {"from": 0.03, "to": 0.44}}}, "list_of_orders": [{"order": "the ground state's order (spins opposed in all of the Ti1–Ti1 pairs at 5.29 Å and none at 5.49 Å)", "energy_meV_per_magnetic_atom": -3.0}, {"order": "spins opposed in all of the Ti1–Ti1 pairs at 5.29 Å and 2/3 at 5.49 Å", "energy_meV_per_magnetic_atom": 0.0}, {"order": "parallel spins", "energy_meV_per_magnetic_atom": 0}, {"order": "spins opposed in none of the Ti1–Ti1 pairs at 5.29 Å and 2/3 at 5.49 Å (0.3 μB on Ti)", "energy_meV_per_magnetic_atom": 5.0}]}, "ground_state": {"method": "r²SCAN", "program": "dft", "energy_above_hull_meV_per_atom": 77}, "notes_on_the_results": {"notes": ["By their coarse meshes of k-points, the list's energies can be several meV off.", "The magnetic order is undecided, since the lowest states are too close to rank with confidence. One of them has a net moment of 1.5 μB per formula unit, and the values are for another. Spins are parallel out to 2.95 Å, and opposed in all of the Ti1–Ti1 pairs at 5.29 Å and in none at 5.49 Å. The spins form alternating (001) layers, 5.3 Å apart.", "This is the lowest state found from seven collinear starts. The list's distances and energies, per magnetic atom, are from rougher runs with fewer k-points, on the structure relaxed from parallel spins. With the full k-points, and relaxed only where that promised a gain, this state lies 2.9 meV per magnetic atom below parallel spins. Relaxing this order promised next to no gain, so its structure is the one to which the parallel start relaxed. The list leaves out the state without moments, which lies at +36. The atoms that count as magnetic here are 3/7 of the Ti."]}}